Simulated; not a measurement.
{"material": "amorphous SiO₂/largely crystalline HfO₂ with an oxide layer of 50% Gd and 50% La", "family": "dipole layers between amorphous silica and largely crystalline hafnia", "design": {"dopant": "La", "codopant": "Gd", "share": 50}, "added_cations_1e14_per_cm2": {"Gd": 3.63, "La": 3.63}, "method": "Learned potentials made this structure. NEP89 quenched the two films, and PET-MAD relaxed them, and then, with every mass set to 25 u, melted the middle of the stack at 5000 K, held it at 3200 K for 4.5 ps, cooled it to 1400 K in 9 ps and then to 100 K, and relaxed it. r²SCAN in VASP at 420 eV (PAW, Γ point, dipole correction) then relaxed it for up to 12 steps, towards 0.12 eV/Å. Atoms tagged 0 stayed where the potentials put them, and those tagged 2 moved as one body. A threshold shift is the vacuum step of a blank, which is the same stack with a layer of HfO₂, less this stack's. The learned potential is poor for open 4f shells, so it melted Y in place of Gd, and only the DFT relaxation tells the two apart. There Gd is trivalent, with its 4f electrons held in the core, so their levels are left out of the gap. Our DFT code has no PAW file of Eu, Gd or Yb with 4f in the core, so VASP calculated these cells. The undoped ones are our DFT code's.", "check_against_measurements": "This method missed its check: for six elements, differences between mean shifts were 0.32 V off, where 0.25 was allowed and predicting no change gives 0.44. That supports a large change's direction, and not its size. The other quantities are unchecked. Measured with Gd alone, in other stacks: about −0.35 V from a cap of unknown dose, though +0.11 V without the gate's silicon overlayer (Caraveo-Frescas et al., Applied Physics Letters, 2012).", "limits": "There is no silicon channel, gate metal or fixed charge, and the layer was put at the interface by hand. The potentials have no explicit long-range electrostatics. PET-MAD's energies favour large dipoles more than r²SCAN's do, so it probably exaggerates differences between layers. The slab's free faces can set its gap. The melt's height is fixed by an assumed volume for each oxide, which the added thickness mostly repeats.", "note": "This is one small glass. Its step scatters from glass to glass by 0.6 to 1.2 V, depending on the layer, so only the mean of many is a prediction. A state's shares are of its weight inside VASP's PAW spheres, and another division would give other shares.", "zero_of_the_shifts": "The blank only adds HfO₂ to HfO₂, which should shift nothing, yet its vacuum step lies 0.26 ± 0.05 V from that of the stack with no layer, for an unknown cause. So the zero of these shifts is unsure by about that much, and those from the blank were mostly more negative than the measured ones.", "threshold_shift_of_all_cells_V": {"mean": -0.617, "standard_error": 0.077, "cells": 128, "mean_from_the_stack_with_no_layer": -0.352}, "r2SCAN": {"vacuum_step_hafnia_less_silica_eV": -0.449, "slab_gap_eV": 3.832, "highest_filled_state_shares": {"O": 0.92, "Si": 0.0, "Hf": 0.08, "La": 0.0, "Gd": 0.0}, "lowest_empty_state_shares": {"O": 0.01, "Si": 0.0, "Hf": 0.0, "La": 0.99, "Gd": 0.0}, "threshold_shift_V": -1.937, "largest_force_left_eV_per_angstrom": 0.246, "dopants": {"Gd": {"effective_coordination_number": 5.35, "oxygen_bond_angstrom": 2.297, "share_of_its_oxygens_on_Si": 0.35, "share_of_its_oxygens_on_Hf": 0.65}, "La": {"effective_coordination_number": 5.16, "oxygen_bond_angstrom": 2.413, "share_of_its_oxygens_on_Si": 0.58, "share_of_its_oxygens_on_Hf": 0.47}}, "Si_O_Si_bridges": 41, "oxygens_on_one_Si": 15, "O_O_bonds": 0}, "structure_from_the_learned_potentials": {"cell_angstrom": [10.5, 10.5, 29.0], "elements": "O Si Si Si O O O Si O O O Si Si O Si O Si Si Si O Si O O Si O O O Si Si O O O O O Si O O Si O O Si O O O O Si O O Si O O O O Si O Si O O O Si Si O O Si O O O O O O O O Hf O O Hf O O O O Hf O O Hf Hf O Hf O O O Hf O Hf O O O O O Hf O Hf O O O Hf O O Hf O O Hf Hf O O Hf O O O O Hf Hf O O O O Hf O Hf O O Hf O O O Hf O O O Hf O Hf O O Hf O La O O O O O O Gd Gd O La Gd O O O La O Gd La", "tags": "11100011111001000110111001011001110001011000001100101011000001110010000121212211121221122211111221212111221211112122221122111122221211222222112111111111111111111111", "positions_angstrom": [[0.682, 5.025, 12.169], [0.364, 3.679, 11.337], [6.714, 6.976, 8.963], [1.159, 3.825, 5.823], [6.919, 7.622, 5.839], [6.469, 1.469, 6.06], [7.626, 3.022, 9.866], [9.546, 1.091, 11.637], [3.501, 1.158, 13.18], [4.166, 9.061, 10.987], [3.408, 1.096, 10.646], [8.874, 3.632, 6.148], [10.361, 4.846, 8.324], [3.994, 6.222, 11.357], [3.841, 4.795, 5.627], [1.033, 4.197, 7.41], [7.846, 0.888, 6.737], [7.269, 1.407, 9.774], [3.382, 10.114, 10.026], [4.77, 3.497, 5.228], [7.516, 4.526, 10.578], [10.283, 0.809, 10.202], [5.49, 8.102, 12.882], [8.081, 8.376, 6.722], [1.217, 0.791, 8.06], [9.704, 2.686, 11.906], [1.856, 8.238, 7.24], [4.901, 7.626, 11.47], [0.645, 10.394, 9.256], [8.982, 2.022, 6.442], [10.392, 9.069, 8.692], [6.027, 4.634, 11.206], [6.043, 7.53, 10.32], [8.466, 4.969, 11.77], [2.26, 1.358, 6.957], [3.602, 4.779, 7.226], [3.718, 9.927, 8.45], [1.995, 7.982, 14.412], [2.317, 4.683, 5.034], [7.992, 0.788, 11.176], [2.342, 3.147, 17.082], [7.567, 8.204, 8.282], [1.594, 2.268, 5.808], [10.159, 4.002, 5.197], [4.715, 6.122, 5.305], [6.066, 3.047, 6.111], [1.138, 2.157, 16.497], [5.813, 0.937, 10.212], [0.318, 7.854, 7.716], [0.245, 6.421, 8.49], [1.808, 9.633, 10.14], [8.157, 9.908, 6.181], [0.011, 4.168, 9.787], [4.162, 3.597, 8.168], [1.043, 9.244, 14.88], [4.452, 4.631, 11.106], [7.372, 3.883, 5.586], [3.384, 2.216, 7.769], [7.768, 0.681, 8.323], [3.17, 9.232, 7.074], [5.41, 7.195, 6.315], [3.944, 4.118, 9.657], [7.574, 5.669, 9.375], [3.071, 2.092, 11.927], [5.585, 6.609, 7.83], [2.811, 0.039, 6.18], [1.631, 2.66, 11.477], [9.612, 7.793, 6.595], [8.996, 4.578, 7.471], [4.389, 8.449, 6.383], [5.712, 3.369, 7.683], [9.931, 0.161, 12.83], [4.168, 0.027, 23.537], [3.65, 2.241, 16.637], [5.641, 0.028, 22.152], [4.216, 3.094, 19.954], [2.876, 8.784, 23.909], [8.161, 7.026, 21.958], [5.065, 10.151, 16.155], [5.52, 8.019, 17.658], [2.442, 0.029, 19.854], [8.164, 3.527, 21.959], [7.914, 4.018, 17.492], [4.168, 3.527, 23.54], [6.752, 5.28, 22.444], [2.725, 4.564, 16.356], [1.174, 5.932, 16.717], [5.636, 7.028, 22.15], [0.069, 1.777, 23.96], [0.069, 8.778, 23.962], [6.973, 0.663, 15.963], [4.343, 5.826, 19.563], [7.944, 10.442, 19.78], [6.814, 0.227, 18.056], [1.523, 5.394, 20.33], [2.915, 0.028, 21.951], [5.316, 8.776, 23.965], [2.181, 7.062, 17.898], [9.42, 3.527, 23.54], [6.297, 5.953, 15.912], [1.502, 5.282, 22.438], [4.229, 1.129, 19.796], [6.784, 5.305, 20.391], [1.4, 1.714, 20.33], [1.506, 1.779, 22.437], [0.384, 7.031, 22.147], [7.654, 6.774, 18.472], [6.756, 1.777, 22.445], [3.411, 8.193, 15.172], [9.431, 9.33, 19.417], [8.25, 5.984, 16.665], [0.548, 3.636, 19.696], [5.64, 3.528, 22.153], [7.17, 1.837, 20.367], [1.505, 8.78, 22.435], [0.389, 0.029, 22.146], [0.067, 5.279, 23.962], [5.314, 5.279, 23.966], [1.567, 8.742, 20.331], [2.784, 7.044, 19.751], [9.418, 7.028, 23.54], [8.166, 0.021, 21.959], [9.449, 4.822, 19.943], [6.787, 8.854, 20.282], [0.643, 4.185, 17.755], [4.927, 9.834, 18.198], [2.913, 3.53, 21.956], [9.423, 0.025, 23.539], [8.127, 5.28, 23.913], [8.129, 1.78, 23.914], [5.94, 7.066, 19.494], [2.873, 5.284, 23.909], [9.993, 6.671, 17.55], [6.236, 2.24, 15.202], [6.754, 8.778, 22.443], [2.909, 7.037, 21.954], [0.388, 3.53, 22.147], [2.877, 1.781, 23.908], [4.165, 7.03, 23.538], [5.317, 1.777, 23.966], [7.75, 3.665, 19.585], [9.486, 2.438, 18.884], [8.127, 8.777, 23.916], [9.648, 2.893, 16.838], [2.902, 10.247, 17.939], [0.999, 7.254, 11.258], [2.271, 7.98, 12.824], [2.664, 3.306, 18.746], [8.528, 7.178, 15.039], [1.139, 6.632, 14.824], [4.164, 8.624, 19.744], [9.571, 4.603, 15.584], [9.484, 5.688, 13.571], [9.419, 9.098, 14.2], [8.888, 1.221, 16.106], [5.737, 0.126, 12.428], [5.573, 7.978, 15.317], [3.936, 3.488, 12.125], [9.866, 7.637, 12.611], [7.163, 9.86, 14.426], [2.753, 0.346, 15.581], [5.688, 3.438, 18.789], [9.497, 7.136, 19.672], [5.343, 3.912, 16.466]]}, "structure_after_r2SCAN": {"cell_angstrom": [10.5, 10.5, 29.0], "elements": "O Si Si Si O O O Si O O O Si Si O Si O Si Si Si O Si O O Si O O O Si Si O O O O O Si O O Si O O Si O O O O Si O O Si O O O O Si O Si O O O Si Si O O Si O O O O O O O O Hf O O Hf O O O O Hf O O Hf Hf O Hf O O O Hf O Hf O O O O O Hf O Hf O O O Hf O O Hf O O Hf Hf O O Hf O O O O Hf Hf O O O O Hf O Hf O O Hf O O O Hf O O O Hf O Hf O O Hf O La O O O O O O Gd Gd O La Gd O O O La O Gd La", "tags": "11100011111001000110111001011001110001011000001100101011000001110010000121212211121221122211111221212111221211112122221122111122221211222222112111111111111111111111", "positions_angstrom": [[0.701, 5.038, 12.046], [0.35, 3.67, 11.285], [6.71, 6.975, 8.955], [1.159, 3.825, 5.823], [6.919, 7.622, 5.839], [6.469, 1.469, 6.06], [7.599, 2.986, 9.815], [9.563, 1.076, 11.659], [3.388, 1.137, 13.115], [4.137, 9.047, 10.958], [3.413, 1.133, 10.58], [8.874, 3.632, 6.148], [10.361, 4.846, 8.324], [3.99, 6.214, 11.307], [3.841, 4.795, 5.627], [1.033, 4.197, 7.41], [7.846, 0.888, 6.737], [7.267, 1.369, 9.782], [3.396, 10.131, 10.023], [4.77, 3.497, 5.228], [7.483, 4.482, 10.509], [10.266, 0.802, 10.202], [5.474, 8.06, 12.832], [8.081, 8.376, 6.722], [1.217, 0.791, 8.06], [9.742, 2.669, 11.951], [1.856, 8.238, 7.24], [4.873, 7.633, 11.426], [0.642, 10.402, 9.258], [8.982, 2.022, 6.442], [10.392, 9.069, 8.692], [6.011, 4.579, 11.182], [6.033, 7.52, 10.299], [8.477, 4.89, 11.664], [2.26, 1.358, 6.957], [3.602, 4.779, 7.226], [3.718, 9.927, 8.45], [2.027, 7.728, 14.319], [2.317, 4.683, 5.034], [8.005, 0.808, 11.199], [2.277, 2.854, 16.876], [7.567, 8.204, 8.282], [1.594, 2.268, 5.808], [10.159, 4.002, 5.197], [4.715, 6.122, 5.305], [6.066, 3.047, 6.111], [1.114, 1.822, 16.25], [5.823, 0.875, 10.231], [0.318, 7.854, 7.716], [0.245, 6.421, 8.49], [1.813, 9.66, 10.135], [8.157, 9.908, 6.181], [-0.04, 4.106, 9.741], [4.162, 3.597, 8.168], [1.085, 8.969, 14.871], [4.432, 4.627, 11.095], [7.372, 3.883, 5.586], [3.384, 2.216, 7.769], [7.768, 0.681, 8.323], [3.17, 9.232, 7.074], [5.41, 7.195, 6.315], [3.921, 4.11, 9.651], [7.547, 5.65, 9.336], [3.036, 2.094, 11.867], [5.585, 6.609, 7.83], [2.811, 0.039, 6.18], [1.623, 2.665, 11.366], [9.612, 7.793, 6.595], [8.996, 4.578, 7.471], [4.389, 8.449, 6.383], [5.712, 3.369, 7.683], [9.956, 0.126, 12.838], [4.074, -0.315, 23.212], [3.619, 1.961, 16.451], [5.546, -0.314, 21.827], [4.241, 2.77, 19.628], [2.781, 8.442, 23.584], [8.066, 6.684, 21.632], [5.031, 9.875, 15.947], [5.516, 7.698, 17.448], [2.364, -0.318, 19.556], [8.07, 3.185, 21.634], [7.875, 3.654, 17.162], [4.074, 3.185, 23.214], [6.658, 4.938, 22.118], [2.68, 4.241, 16.078], [1.118, 5.587, 16.45], [5.541, 6.686, 21.824], [-0.025, 1.435, 23.635], [-0.026, 8.436, 23.637], [6.886, 0.415, 15.77], [4.276, 5.502, 19.288], [7.865, 10.107, 19.502], [6.753, -0.084, 17.808], [1.396, 5.103, 20.014], [2.821, -0.314, 21.626], [5.222, 8.434, 23.64], [2.144, 6.715, 17.599], [9.326, 3.185, 23.215], [6.282, 5.588, 15.678], [1.408, 4.94, 22.113], [4.164, 0.814, 19.507], [6.668, 4.898, 20.084], [1.29, 1.346, 20.016], [1.411, 1.437, 22.111], [0.29, 6.689, 21.822], [7.623, 6.402, 18.274], [6.661, 1.435, 22.12], [3.457, 7.769, 15.033], [9.331, 9.002, 19.114], [8.206, 5.666, 16.492], [0.487, 3.284, 19.427], [5.546, 3.186, 21.827], [7.055, 1.525, 20.046], [1.41, 8.438, 22.11], [0.295, -0.313, 21.821], [-0.028, 4.937, 23.637], [5.219, 4.937, 23.64], [1.454, 8.39, 20.013], [2.72, 6.709, 19.449], [9.324, 6.686, 23.214], [8.072, -0.321, 21.634], [9.367, 4.449, 19.632], [6.675, 8.544, 19.975], [0.647, 3.819, 17.489], [4.872, 9.5, 17.973], [2.819, 3.188, 21.63], [9.329, -0.317, 23.213], [8.032, 4.938, 23.588], [8.035, 1.438, 23.589], [5.889, 6.716, 19.233], [2.779, 4.942, 23.584], [9.973, 6.307, 17.336], [6.126, 1.785, 14.635], [6.659, 8.436, 22.117], [2.814, 6.695, 21.628], [0.293, 3.188, 21.822], [2.782, 1.439, 23.583], [4.071, 6.688, 23.212], [5.222, 1.435, 23.64], [7.682, 3.325, 19.253], [9.44, 2.105, 18.574], [8.032, 8.435, 23.59], [9.624, 2.586, 16.564], [2.87, 9.916, 17.674], [0.952, 7.282, 11.171], [2.247, 7.936, 12.734], [2.61, 2.994, 18.537], [8.435, 7.01, 14.976], [1.104, 6.394, 14.61], [4.055, 8.302, 19.479], [9.611, 4.372, 15.39], [9.47, 5.607, 13.46], [9.443, 9.005, 14.218], [8.816, 0.939, 15.832], [5.777, 0.191, 12.52], [5.66, 7.694, 15.115], [3.899, 3.488, 12.119], [9.823, 7.61, 12.554], [7.169, 9.609, 14.341], [2.744, 0.103, 15.355], [5.624, 3.11, 18.359], [9.56, 6.808, 19.454], [5.236, 3.599, 16.017]]}, "run_times": ["melt and quench of 2 cells with the learned potential PET-MAD, 64 runs (164 atoms): 2,233 to 5,214 s each on 4 vCPUs (AMD EPYC, Intel Xeon).", "r²SCAN relaxation in VASP, 128 runs (164 atoms): 1,324 to 6,794 s each on 16 vCPUs (AMD EPYC, Intel Xeon).", "HSE06 single point in VASP, 4 runs (164 atoms): 1,535 to 2,508 s each on 16 vCPUs (AMD EPYC)."]}